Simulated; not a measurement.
{"formula": "Ba2YOsO6", "space_group": "Fm-3m", "property": "orbital make-up of the electronic states", "method": {"name": "r²SCAN, with Löwdin's projections of the states", "program": "our DFT code", "known_error": "In our tests on 61 crystals, our DFT code and VASP agreed within 0.05 eV on a centre and 1 point on a share nine times in ten, but another choice of orbitals often changes a share by 10 to 60% of itself, and typically moves a centre by 0.1 eV, or by 0.3 for an early metal's d and 0.7 for a metal's p."}, "notes": ["Our DFT code projects the states on free atoms' orbitals, made orthogonal by Löwdin's method, and our own script averages over energy, so counts and shares are approximate.", "A shell's centre is the mean energy of the middle 80% of its filled states, over all its element's atoms, and its marks are the means around their 10% and 90% points. Its count includes its share of the bonds, so a formally empty shell has one too.", "What a shell has below the lowest energy that is counted, as in the 2s bands of N, O and F, is left out, so its count can be short.", "Energies are from the valence-band top, and states are counted down to −12 eV, or −17 for Ba 5p. A shell may have gaps between its marks, so its centre is a mean and needn't be a level. Weight in a distant band can pull a mark far out, and the centre too.", "The shares of the highest filled and the lowest empty state are means over any states that are degenerate with them. Those within 0.3 eV can differ, since a flatter band nearby can outweigh that state.", "The rest of the states lies in shells that aren't named, such as most elements' outer s, or in no orbital, as between the atoms. Most metals' empty p shells aren't projected on, so their neighbours' counts and shares take in part of that weight.", "The empty d shell of Ba is projected on for the shares, and not for the counts.", "The d shells of Ba and Y are wide enough to take in part of the neighbours' states, so their weight in the filled states can be too high.", "These states are calculated without spin–orbit coupling, which would split Ba 5p and Os 5d.", "The remaining notes are on the crystal's structure and ground state.", "The magnetic orders were compared without spin–orbit coupling, which is strong on Os, and can change which is lowest.", "r²SCAN can choose the wrong magnetic order, or give one to a crystal that really has none."], "caution": "The crystal's structure or ground state is in some doubt; see the notes after the results.", "structure": {"cell": {"a": 8.372}, "sites": [["Ba", "8c", 0.25, 0.25, 0.25], ["Y", "4a", 0, 0, 0], ["Os", "4b", 0.5, 0.5, 0.5], ["O", "24e", 0.2653, 0, 0]], "relaxed_in": "r²SCAN", "starting_structure": "a calculated one from the Materials Project"}, "values": {"filled_shells": {"Ba 5p": {"electrons_per_atom": 5.9, "centre_eV": -12.27, "lower_mark_eV": -12.5, "upper_mark_eV": -11.5}, "Y 4d": {"electrons_per_atom": 1.3, "centre_eV": -3.93, "lower_mark_eV": -6.3, "upper_mark_eV": -1.7}, "Os 5d": {"electrons_per_atom": 5.2, "centre_eV": -4.54, "lower_mark_eV": -6.4, "upper_mark_eV": -0.4}, "O 2p": {"electrons_per_atom": 5.0, "centre_eV": -3.51, "lower_mark_eV": -6.0, "upper_mark_eV": -1.8}}, "shares_within_0.3_eV_of_the_valence_band_top_percent": {"Os 5d": 47, "O 2p": 47, "Ba 5d": 3, "Y 4d": 1, "the rest": 2}, "shares_within_0.3_eV_of_the_conduction_band_bottom_percent": {"Os 5d": 63, "O 2p": 16, "Y 4d": 14, "Ba 5d": 5, "the rest": 2}, "shares_of_the_highest_filled_state_percent": {"O 2p": 50, "Os 5d": 47, "Ba 5d": 2, "the rest": 1}, "shares_of_the_lowest_empty_state_percent": {"Os 5d": 64, "Y 4d": 17, "O 2p": 12, "Ba 5d": 6, "the rest": 2}}, "ground_state": {"method": "r²SCAN", "program": "our DFT code", "energy_above_hull_meV_per_atom": 0, "magnetic_order": "antiferromagnetic"}, "notes_on_the_results": {"notes": ["The highest energy at which Ba 5p holds most of the states is −12.06 eV, and the next band begins 5.30 eV above that.", "The remaining notes are on the crystal's structure and ground state.", "Without a U, the gap in r²SCAN of a compound with moments on an open d shell can be several times too narrow."]}, "run_times": {"this_property": ["Our DFT code, r²SCAN single point with density of states, 2 runs (20 atoms, 100 k-points, 700-point k-mesh for the density of states, spin-polarised): 41 to 47 s each on 16 vCPUs (AMD EPYC).", "Of these, the runs added for the analysis of the shells (methods run: r²SCAN) used 11 vCPU-minutes.", "Of these, the runs added for the analysis of the band edges (methods run: r²SCAN) used 13 vCPU-minutes.", "A calculation may also rest on runs that weren't added for it."]}}